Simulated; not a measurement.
{"formula": "NaLiCeSe3", "space_group": "P2_1/m", "property": "refractive index and optical absorption", "method": {"name": "r²SCAN+rVV10 by independent particles, moved to HSE06's gap, without excitons, local fields, phonons or spin–orbit coupling", "program": "dft", "known_error": "In our tests on 54 crystals with direct gaps over 1.2 eV, it missed the refractive index measured below the gap by 3% on average, while Abbe numbers were about a quarter too high, and absorption near the edge was often only half the measured."}, "notes": ["r²SCAN+rVV10 misplaces the f levels of Ce, so the transitions from or to them are unreliable.", "The onsets share the error of HSE06's gap. In our three tests on gaps that end in an empty f level, HSE06 without spin–orbit coupling lay 0 to 1.1 eV above the measured optical gap.", "Coordinates of k are in the reciprocal axes of the conventional cell.", "The remaining notes are on the crystal's structure and ground state.", "r²SCAN leaves the 4f electron of trivalent Ce at the Fermi level, which can make an insulator a metal. A partly filled 4f shell has several states in r²SCAN, and a calculation can end in one that is up to 0.1 eV per atom above the lowest."], "caution": "Some of these results are doubtful; see the notes after them.", "values": {"refractive_index_at_long_wavelengths": 2.65, "electronic_permittivity": 7.03, "refractive_index_at_589_nm": 3.51, "refractive_index_at_589_nm_by_polarisation": {"at 18° from a": 3.19, "along b": 3.37, "at 19° from c": 3.93}, "birefringence_at_long_wavelengths": 0.251, "birefringence_at_589_nm": 0.732, "abbe_number": null, "onset_of_direct_absorption_at_1_per_μm_eV": 1.93, "onset_above_band_gap_eV": 0.25, "onset_of_direct_absorption_at_10_per_μm_eV": 2.07, "direct_absorption_at_589_nm_per_μm": 12, "efficiency_of_an_ideal_solar_cell_0.5_μm_thick_by_direct_absorption_percent": 21.0}, "structure": {"cell": {"a": 7.125, "b": 4.2, "c": 9.754, "beta": 90.85}, "sites": [["Na", "2e", 0.084, 0.25, 0.1764], ["Li", "2e", 0.7826, 0.25, 0.4853], ["Ce", "2e", 0.4078, 0.25, 0.8108], ["Se", "2e", 0.0854, 0.25, 0.6583], ["Se", "2e", 0.4318, 0.25, 0.3394], ["Se", "2e", 0.7282, 0.25, 0.0067]], "relaxed_in": "r²SCAN+rVV10", "starting_structure": "a calculated one from the Alexandria database"}, "ground_state": {"method": "r²SCAN+rVV10", "program": "dft", "energy_above_hull_meV_per_atom": 47, "magnetic_order": "none"}, "notes_on_the_results": {"notes": ["Every transition is moved up by 0.89 eV, which makes the least direct gap 1.84 eV, as in HSE06. The band gap in HSE06 is 1.68 eV, and without phonons nothing is absorbed between the two.", "The transition across r²SCAN+rVV10's least direct gap, at a point near k = (0.29, 0.09, −0.38), is forbidden or nearly so: its Kane energy 2|p|²/m is under 0.01 eV. No transition at that point up to 3.0 eV higher has a mean Kane energy of 1 eV.", "The polarisations' onsets lie close together: their spread, from where one reaches 1 per μm to where all do, is 0.06 eV.", "Up to 9 eV, the mean ε₂, smoothed by 0.1 eV, has peaks of 7.7 at 2.5 eV, 5.5 at 4.9 eV and 7.7 at 7.2 eV.", "Light of 589 nm lies above the direct gap, so the index there is the real part of a complex one, which we haven't tested and which can change fast with the wavelength. The mean index doesn't rise from 656 nm to 486, where it is 3.29 and 3.06, so it has no Abbe number.", "Sunlight (AM1.5G) offers 23.0 mA/cm² above the band gap of 1.68 eV, of which a film 500 nm thick on a mirror, with no reflection at its front, absorbs 16.6 by direct transitions. With only the radiative loss of a perfect absorber with that gap, a film's efficiency would be 21.0%.", "Spin–orbit coupling, which is left out, narrows the least direct gap by 0.16 eV, and may move the onsets by as much.", "The remaining notes are on the crystal's structure and ground state.", "The crystal's relaxation moved far from the starting structure.", "At its size, the gap in r²SCAN+rVV10 is typically 20 to 40% too narrow, by our tests, and can be under half the real one.", "Its Ce comes out tetravalent, with no moment, which is doubtful in a compound without N, O, F or Cl: in our tests Ce was trivalent in all 30 such compounds that had a gap and a measured structure, though most of their formulas ask for that. So the real crystal, if it exists, may have moments on Ce, and then a narrower gap or none, whatever the method's usual error."]}, "run_times": {"this_property": ["HSE06 single point with band energies (12 atoms, 72 k-points, bands at 6 k-points): 5.4 min on 16 vCPUs (Intel Xeon).", "r²SCAN+rVV10 single point with independent-particle optics (12 atoms, 120 k-points, 60-point k-mesh for the optics, 150 bands, k·p interpolation between the k-points): 27 s on 16 vCPUs (Intel Xeon).", "r²SCAN+rVV10 single point with independent-particle optics (12 atoms, 120 k-points, 1 k-point for the optics, 43 empty bands): 24 s on 16 vCPUs (Intel Xeon).", "Together these used 1.7 vCPU-hours."]}}